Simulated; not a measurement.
{"formula": "RbPbGaF6", "space_group": "P312", "property": "spin–orbit splittings at the band edges", "method": {"name": "r²SCAN with spin–orbit coupling", "program": "dft", "known_error": "In our tests on 11 semiconductors with no atom heavier than tellurium, r²SCAN's split-off energies were typically 5% under the measured ones (in Carrier and Wei, arXiv:cond-mat/0403409), while its gaps are usually too narrow, and its spin splittings have had only one test against measurement (Sakano et al., arXiv:1205.3005)."}, "notes": ["The bands, and so the gap, were made self-consistent with spin–orbit coupling, with no atom moved.", "Coordinates of k are in the reciprocal axes of the conventional cell.", "The remaining notes are on the crystal's structure and ground state.", "Without spin–orbit coupling, the gap in r²SCAN of a halide of Tl or Pb is typically about 10% too narrow.", "With spin–orbit coupling a gap in r²SCAN is usually too narrow, so it needn't be nearer the real one than the gap without."], "structure": {"cell": {"a": 5.967, "c": 5.616}, "sites": [["Rb", "1a", 0, 0, 0], ["Pb", "1d", "1/3", "2/3", 0.5], ["Ga", "1f", "2/3", "1/3", 0.5], ["F", "6l", 0.4083, 0.0662, 0.6926]], "relaxed_in": "r²SCAN", "starting_structure": "a calculated one from the Alexandria database"}, "values": {"r²SCAN_gap_without_the_coupling_eV": 4.84, "r²SCAN_gap_with_the_coupling_eV": 4.53, "valence_top_at": "near k = (0.33, 0.33, 0.42)", "conduction_bottom_at": "A", "valence_spin_splitting_meV": 8, "conduction_spin_splitting_meV": 0, "conduction_spin_splitting_coefficient_α_eV_Å": "under 0.05"}, "ground_state": {"method": "r²SCAN", "program": "dft", "energy_above_hull_meV_per_atom": 59, "magnetic_order": "none"}, "notes_on_the_results": {"notes": ["Without the coupling, neither edge is a threefold level that lies clear of the other bands, so no split-off energy is given.", "Spins at the valence edge: the band's two branches lie 7.5 meV apart. The edge is a valley away from the k-points at which time reversal makes them meet, so it has no linear coefficient.", "Spins at the conduction edge: the band's two branches lie within 1 meV of each other. Near A they have no splitting that is linear in k, or one with a coefficient under 0.05 eV Å. The fit gives about 0.029, which is too small to be resolved here."]}, "run_times": {"this_property": ["r²SCAN+SOC single point with band energies (9 atoms, 4×4×4 k-mesh, with a search for the band edges over many further k-points): 16 s on 16 vCPUs (Intel Xeon)."]}}